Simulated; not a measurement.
{"formula": "Sr4Sn5Si2", "space_group": "P2/m", "property": "plasma frequency and Fermi velocity", "method": {"name": "r²SCAN", "program": "The DFT code and BoltzTraP2 26.3.1", "known_error": "In our tests on 28 metals, its plasma frequencies missed the measured ones by 13% in the median and were mostly too high, most of all in the magnets Fe and FeSn, at 1.7 and 2.6 times the measured."}, "notes": ["BoltzTraP2 interpolated the bands from 3456 irreducible k-points. The sums over the Fermi surface are at 300 K, without spin–orbit coupling. The plasma frequency is Drude's, unscreened. All electrons are taken to have one mean free path λ, which isn't calculated. Correlations that make electrons heavier are left out."], "structure": {"cell": {"a": 7.726, "b": 4.857, "c": 8.806, "beta": 90.54}, "sites": [["Sr", "2m", 0.2507, 0, 0.6134], ["Sr", "2m", 0.2816, 0, 0.1364], ["Sn", "1b", 0, 0.5, 0], ["Sn", "2n", 0.0819, 0.5, 0.35], ["Sn", "2n", 0.3775, 0.5, 0.8695], ["Si", "2n", 0.4244, 0.5, 0.383]], "relaxed_in": "r²SCAN", "starting_structure": "a calculated one from the Alexandria database"}, "values": {"plasma_frequency_eV": 3.0, "rms_fermi_velocity_1e5_m_per_s": 4.85, "resistivity_times_mean_free_path_1e-16_ohm_m2": 28.3, "lowest_plasma_frequency_eV": 2.64, "highest_plasma_frequency_eV": 3.38, "resistivity_times_mean_free_path_along_best_axis_1e-16_ohm_m2": 25.0, "resistivity_times_mean_free_path_along_worst_axis_1e-16_ohm_m2": 33.9}, "ground_state": {"method": "r²SCAN", "program": "dft", "energy_above_hull_meV_per_atom": 70, "magnetic_order": "none"}, "notes_on_the_results": {"notes": ["The plasma frequency is 3.38 eV at 20° from [10−1], 2.93 along b and 2.64 at 21° from the normal to the bc plane, with a root mean square of 3.00. On their own k-mesh, these sums have 0.44 states per eV and atom at the Fermi level.", "The resistivity times λ is 25.0 × 10⁻¹⁶ Ω m² at 20° from [10−1], 27.3 along b and 33.9 at 21° from the normal to the bc plane, with a harmonic mean of 28.3."]}, "run_times": {"this_property": ["r²SCAN single point with band energies, 10 runs (11 atoms, 144 k-points): from 14 s (bands at 70 k-points) to 63 s (bands at 1,728 k-points) on 16 vCPUs (AMD EPYC), summing to 5.2 min.", "BoltzTraP2, band interpolation and Boltzmann transport, 4 runs (11 atoms, 5 bands): from 3 s (70 irreducible k-points) to 7 s (1,281 irreducible k-points) on 4 vCPUs (AMD EPYC), summing to 17 s.", "BoltzTraP2, band interpolation and Boltzmann transport (11 atoms, 5 bands, 3,456 irreducible k-points): 25 s on 32 vCPUs (AMD EPYC).", "Together these used 97 vCPU-minutes."]}}